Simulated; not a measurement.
{"formula": "NaAcSiSe4", "space_group": "P2_1/m", "property": "electric field gradients and quadrupole couplings", "method": {"name": "r²SCAN+rVV10", "program": "dft", "known_error": "In our tests on 74 crystals, 83 quadrupole couplings of various elements lay typically 10% from the measured ones, and within 25% four times in five, though small ones can be far off."}, "notes": ["The gradients are for atoms at rest. Vzz is the tensor's principal value of largest size. A coupling is the size of eQVzz/h, for the isotope's tabulated quadrupole moment Q (Stone, IAEA, INDC(NDS)-0833, 2021). A site's number counts its element's sites in the structure's order.", "We haven't compared a gradient at Ac with measurement, so the known error doesn't cover it.", "The values leave out spin–orbit coupling.", "The remaining notes are on the crystal's structure and ground state.", "The gap in r²SCAN+rVV10 is typically 20 to 30% too narrow, by our tests."], "values": {"sites": {"Na": {"Vzz_1e21_V_per_m2": 0.36, "asymmetry": 0.43, "Vzz_axis": "at 73° to its shortest bond (to Se)", "isotope": "23Na", "quadrupole_coupling_size_MHz": 0.901, "highest_NQR_line_MHz": 0.464}, "Ac": {"Vzz_1e21_V_per_m2": -17.9, "asymmetry": 0.67}, "Si": {"Vzz_1e21_V_per_m2": -1.03, "asymmetry": 0.76}, "Se1": {"Vzz_1e21_V_per_m2": 27.7, "asymmetry": 0.01}, "Se2": {"Vzz_1e21_V_per_m2": 23.1, "asymmetry": 0.08}, "Se3": {"Vzz_1e21_V_per_m2": 22.0, "asymmetry": 0.06}}}, "structure": {"cell": {"a": 6.908, "b": 6.929, "c": 8.406, "beta": 105.87}, "sites": [["Na", "2e", 0.2466, 0.25, 0.0561], ["Ac", "2e", 0.2306, 0.25, 0.5556], ["Si", "2e", 0.7804, 0.25, 0.7091], ["Se", "2e", 0.5785, 0.25, 0.8764], ["Se", "2e", 0.6209, 0.25, 0.4305], ["Se", "4f", 0.0052, 0.0048, 0.241]], "relaxed_in": "r²SCAN+rVV10", "starting_structure": "a calculated one from the Alexandria database"}, "ground_state": {"method": "r²SCAN+rVV10", "program": "dft", "energy_above_hull_meV_per_atom": 0, "magnetic_order": "none"}, "run_times": {"this_property": ["r²SCAN+rVV10 single point with electric field gradients (14 atoms, 96 k-points): 15 s on 16 vCPUs (Intel Xeon)."]}}